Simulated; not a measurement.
{"formula": "Y2RuRhAl", "space_group": "Imm2", "property": "electric field gradients and quadrupole couplings", "method": {"name": "r²SCAN", "program": "dft", "known_error": "In our tests on 74 crystals, 83 quadrupole couplings of various elements lay typically 10% from the measured ones, and within 25% four times in five, though small ones can be far off."}, "notes": ["The gradients are for atoms at rest. Vzz is the tensor's principal value of largest size. A coupling is the size of eQVzz/h, for the isotope's tabulated quadrupole moment Q (Stone, IAEA, INDC(NDS)-0833, 2021)."], "caution": "Some of these results are doubtful; see the notes after them.", "values": {"sites": {"Y": {"Vzz_1e21_V_per_m2": -6.35, "asymmetry": 0.38}, "Ru": {"Vzz_1e21_V_per_m2": -14.6, "asymmetry": 0.39, "isotope": "101Ru", "quadrupole_coupling_size_MHz": 162, "highest_NQR_line_MHz": 47.4}, "Rh": {"Vzz_1e21_V_per_m2": -16.3, "asymmetry": 0.49}, "Al": {"Vzz_1e21_V_per_m2": 4.15, "asymmetry": 0.52, "Vzz_axis": "along b", "isotope": "27Al", "quadrupole_coupling_size_MHz": 14.7, "highest_NQR_line_MHz": 4.21}}}, "structure": {"cell": {"a": 3.997, "b": 8.487, "c": 5.902}, "sites": [["Y", "4d", 0, 0.2994, 0], ["Ru", "2a", 0, 0, 0.2628], ["Rh", "2a", 0, 0, 0.7447], ["Al", "2b", 0, 0.5, 0.5076]], "relaxed_in": "r²SCAN", "starting_structure": "a calculated one from the Open Quantum Materials Database"}, "ground_state": {"method": "r²SCAN", "program": "dft", "energy_above_hull_meV_per_atom": 0, "magnetic_order": "none"}, "notes_on_the_results": {"notes": ["By Löwdin's projections, Al's p orbital along the axis of Vzz holds 0.68 electrons, and the two across it 0.78 each on average. These counts move charge from anions to cations, so they compare only between sites with like neighbours, and to about 0.03 electron. In our tests an imbalance of under 0.2 electron followed the gradient poorly.", "At Y, Ru and Rh, a coarser mesh of k-points may change the gradient by up to a quarter, or by 0.04 × 10²¹ V/m² where it is small."]}, "run_times": {"this_property": ["r²SCAN single point with electric field gradients (5 atoms, 4,608 k-points): 22 s on 16 vCPUs (AMD EPYC).", "r²SCAN single point with electric field gradients (5 atoms, 1,944 k-points): 34 s on 4 vCPUs (AMD EPYC).", "r²SCAN single point (5 atoms, 864 k-points): 27 s on 4 vCPUs (AMD EPYC).", "Together these used 9.9 vCPU-minutes."]}}